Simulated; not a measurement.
{"formula": "CoAu6Zn12", "space_group": "R-3m", "property": "magnetic ground state among collinear orders", "method": {"name": "r²SCAN", "program": "dft", "known_error": "On metals of V to Ni other than oxides and halides in our tests, it told rightly whether a magnet has a net moment or is an antiferromagnet in 82 of 96, made strong magnets' net moments 14% too large on average, and gave moments to 13 of 22 that have no magnetic order. Its competing phases and elements may have used any of our builds. Put on one zero, their energies agreed within 0.13 meV per atom in nine of ten, but about one magnetic run in fifty ended in another state."}, "notes": ["The moments are spins alone, and a site's is that within a sphere whose radius is about 0.4 of its atom's shortest bond.", "The values with spin–orbit coupling rest on a further run, with no atom moved and the spins started along c. All the others leave it out.", "r²SCAN puts the magnetic metals Cr, Fe and Co too low in energy beside many of their compounds, so one that has been made can seem unstable, most of all where that element is among its competing phases.", "Plain r²SCAN's moments in the antiferromagnetic metals that we tested were about right where the measured ones are large, but 1 to 2 μB too high where those are about 2 μB or less. Plain r²SCAN also gives moments, small or large, to many metals that have no magnetic order."], "caution": "Some of these results are doubtful; see the notes after them.", "structure": {"cell": {"a": 10.012, "c": 10.365}, "sites": [["Co", "3a", 0, 0, 0], ["Au", "18h", 0.1576, 0.8424, 0.0572], ["Zn", "18h", 0.0902, 0.9098, 0.8162], ["Zn", "18h", 0.0983, 0.9017, 0.3913]], "relaxed_in": "r²SCAN", "starting_structure": "a calculated one from the Alexandria database"}, "values": {"magnetic_order": "antiferromagnetic", "kind_of_order_is_decided_in_this_method": true, "net_moment_μB_per_formula_unit": 0.0, "site_moments_μB": {"Co": [1.33, -1.33]}, "with_spin_orbit": {"sizes_of_spin_moments_μB": {"Co": 1.3}}, "without_it_on_the_same_k_points": {"sizes_of_spin_moments_μB": {"Co": 1.3}}, "list_of_orders": [{"order": "the ground state's order (spins opposed in all of the Co–Co pairs at 6.74 Å)", "energy_meV_per_magnetic_atom": -39}, {"order": "spins opposed in 1/3 of the Co–Co pairs at 6.74 Å", "energy_meV_per_magnetic_atom": -19.1}, {"order": "spins opposed in 2/3 of the Co–Co pairs at 6.74 Å", "energy_meV_per_magnetic_atom": -8.9}, {"order": "parallel spins", "energy_meV_per_magnetic_atom": 0}]}, "ground_state": {"method": "r²SCAN", "program": "dft", "energy_above_hull_meV_per_atom": 81}, "notes_on_the_results": {"notes": ["By their coarse meshes of k-points, the list's energies can be several meV off.", "Spins are opposed in all of the Co–Co pairs at 6.73 Å and in none at 9.01 Å. The spins form alternating (001) layers, 3.5 Å apart. With its spins parallel, the net moment is 1.11 μB per formula unit, which counts the spin outside the spheres too.", "This is the lowest state found from five collinear starts. The list's distances and energies, per Co, are from rougher runs with fewer k-points, on the structure relaxed from parallel spins. With the two compared states relaxed and with the full k-points, this state lies 44 meV per Co below parallel spins. The list leaves out the state without moments, which lies at +33."]}}